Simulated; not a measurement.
{"molecule": "SbMe2Ph", "what": "The cross section and rate for the ionisation of dimethyl(phenyl)antimony by electrons, with its polarisability, in the gas", "formula": "C8H11Sb", "ligands": {"Me": "methyl", "Ph": "phenyl"}, "about": "Each species is calculated as one molecule in vacuum, in its lowest form found. Molecules are chosen to fill series, and some have never been made.", "series": ["The ions of MMe2Ph, in the gas", "The ions of SbPhX2, in the gas", "The ions of SbMe2X, in the gas"], "method": {"structure": "The lowest form found of the neutral, a singlet, from starts that the learned potential OrbMol-v2 proposed. It was relaxed in ωB97X-D3(BJ), in PySCF.", "cross_section": "The binary-encounter-Bethe (BEB) model of Kim and Rudd (Phys. Rev. A 50, 3954), a formula with no fitted constant, on the binding and kinetic energies of Hartree–Fock orbitals from PySCF 2.15.1. Those are in def2-TZVP. The level with the largest share (94%) of the orbital that ωB97X-D3(BJ)'s ion lacks is moved to ωB97M-V's vertical ionisation energy, as is any that lies above that, and the others keep Hartree–Fock's energies, which are often too deep. The rates depend strongly on those levels, so they're rougher than the peak. It's the total over all the ions that a collision gives, but leaves out excitation followed by autoionisation. Orbitals of like energies are listed together. Atoms beyond Ne have that basis uncontracted, and SBKJC core potentials, after Huo and Kim (Chem. Phys. Lett. 319, 576). Ionisation from those cores is left out.", "on_G₀W₀'s_levels": "The same sum, on ωB97X-D3(BJ)'s orbitals in that basis, with their binding energies from PySCF's G₀W₀ (density-fitted, by analytic continuation), and with no level moved. Each estimates a band of the photoelectron spectrum, without spin–orbit coupling, though beyond about 20 eV a real band often breaks up into satellites. Levels that DFT puts deeper than 40 eV only keep DFT's energies, and are marked so. A level's make-up is Löwdin's, in the free atoms' orbitals.", "dipole_and_polarisability": "ωB97M-V without its VV10 term, in PySCF, with all electrons in x2c-TZVPPall and diffuse functions. The polarisability is the electronic part alone, from the dipole in small static fields."}, "checks_against_measurements": ["On 13 measured peak cross sections of main-group molecules (etchants, CO2 and halides of Si, Ga, Ge and Sn), BEB on Hartree–Fock's levels is off by a mean of 1.54 Å² (20.6%), and it misses the limits that were set beforehand (20% in values, 50% in their differences, and 85% of those with the right sign). Its mean signed error is -9.8%, and its largest is 3.71 Å². Its differences between related molecules are 38% off, and 10 of the 11 that are clearly not zero have the right sign. On those 13, BEB on G₀W₀'s levels is off by 22.7%, and misses the limits too. On 7 more (alcohols, oxides of nitrogen and C2H2), which are too few to judge, the two are off by 12.5% and 20.6%, or 16.1% and 19.5% with a rough value for SiMe4.", "The rates, and the cross sections away from the peak, aren't checked.", "On 240 measured photoelectron bands up to 20 eV, of 50 small closed-shell molecules with no metal (matched in order), G₀W₀ is off by a mean of 0.24 eV (1.6%) and at most 1.0 eV, which passes the limit of 3% that was set beforehand. On 58 measured first bands of closed shells, many with heavy atoms, G₀W₀ is off by a mean of 0.15 eV (1.3%) and at most 0.5 eV, which passes the limit of 3% that was set beforehand. Radicals' aren't checked.", "On 16 measured polarisabilities (of hydrides, halides, three metallocenes and OsO4), ωB97M-V is off by a mean of 0.31 Å³ (3.6%), which passes the limit of 6% that was set beforehand, as do its trends. It had no case like this one, so this counts as unchecked."], "vertical_ionisation_energy_eV": {"ωB97M-V": 8.34, "PBE0-D3(BJ)": 8.24, "r²SCAN-D4": 8.19, "B2GP-PLYP-D3(BJ)": 8.3, "CCSD(T)": 8.36}, "Hartree–Fock_orbitals_[binding_eV,kinetic_eV,electrons]": [[8.7, 17.0, 2, "moved to the ionisation energy"], [9.1, 28.1, 4], [11.2, 31.6, 2], [11.3, 24.5, 2], [13.4, 37.3, 2], [13.7, 23.8, 2], [14.5, 33.3, 2], [14.9, 25.7, 4], [15.3, 25.5, 4], [16.0, 31.1, 2], [16.8, 31.6, 2], [16.9, 39.0, 2], [18.0, 24.5, 2], [19.3, 22.7, 2], [22.3, 38.3, 4], [25.0, 33.0, 2], [25.8, 30.3, 2], [27.5, 41.4, 4], [31.2, 39.0, 2], [305.6, 435.9, 16]], "BEB_cross_section_Å²": {"10 eV": 0.807, "12 eV": 2.25, "15 eV": 4.71, "20 eV": 9.72, "30 eV": 16.8, "50 eV": 22.3, "70 eV": 23.2, "100 eV": 22.2, "200 eV": 17.2, "500 eV": 9.87, "1000 eV": 5.94}, "its_peak": {"eV": 68, "Å²": 23.2}, "BEB_rate_coefficient_for_Maxwellian_electrons_m³_per_s": {"kT = 2 eV": {"value": 1.1e-15, "with_the_methods'_highest_and_lowest_ionisation_energies": [1.1e-15, 1.2e-15]}, "kT = 3 eV": {"value": 7e-15, "with_the_methods'_highest_and_lowest_ionisation_energies": [7e-15, 7.3e-15]}, "kT = 5 eV": {"value": 3.8e-14, "with_the_methods'_highest_and_lowest_ionisation_energies": [3.8e-14, 3.9e-14]}, "kT = 10 eV": {"value": 1.8e-13, "with_the_methods'_highest_and_lowest_ionisation_energies": [1.8e-13, 1.8e-13]}}, "on_G₀W₀'s_levels": {"G₀W₀_levels_[binding_eV,kinetic_eV,electrons,make-up]": [[8.6, 18.6, 2, "57% Sb 5p"], [9.1, 30.2, 4, "97% C 2p"], [10.3, 32.6, 2, "66% C 2p, 20% Sb 5p"], [10.7, 25.2, 2, "68% C 2p, 22% Sb 5p"], [12.2, 37.9, 2, "69% C 2p, 30% H 1s"], [12.6, 25.7, 2, "90% C 2p"], [13.2, 34.1, 2, "68% C 2p, 26% H 1s"], [13.8, 25.9, 4, "61% C 2p, 35% H 1s"], [14.2, 26.6, 4, "62% C 2p, 32% H 1s"], [14.5, 30.9, 2, "68% C 2p, 27% H 1s"], [15.1, 36.2, 4, "72% C 2p"], [16.3, 25.1, 2, "47% C 2p, 21% Sb 5s"], [17.4, 22.6, 2, "56% C 2p"], [19.4, 38.6, 4, "51% C 2p, 30% C 2s"], [21.9, 33.9, 2, "53% C 2s, 39% H 1s"], [22.5, 31.3, 2, "50% C 2s, 31% H 1s"], [23.4, 41.4, 4, "58% C 2s, 26% C 2p"], [26.2, 39.5, 2, "72% C 2s"], [279.6, 435.4, 16, "99% C 1s", "DFT's"]], "BEB_cross_section_Å²": {"10 eV": 0.681, "12 eV": 2.26, "15 eV": 5.31, "20 eV": 11.2, "30 eV": 19.2, "50 eV": 25.1, "70 eV": 25.8, "100 eV": 24.6, "200 eV": 18.9, "500 eV": 10.8, "1000 eV": 6.49}, "its_peak": {"eV": 66, "Å²": 25.8}, "BEB_rate_coefficient_for_Maxwellian_electrons_m³_per_s": {"kT = 2 eV": 1.1e-15, "kT = 3 eV": 7.6e-15, "kT = 5 eV": 4.3e-14, "kT = 10 eV": 2e-13}, "agreement": "Its first level, at 8.57 eV, is 3% above ωB97M-V's vertical ionisation energy without its spin–orbit shift. Its peak is 12% above that on Hartree–Fock's levels, and its rate at kT = 3 eV is 8% above theirs."}, "in_ωB97M-V": {"dipole_moment_D": 0.64, "mean_polarisability_Å³": 20.9}, "atoms_in_ωB97X-D3(BJ)_Å": "Sb 0.000 0.000 0.000; C -1.889 -0.111 1.000; H -1.793 -0.734 1.901; H -2.636 -0.567 0.335; H -2.233 0.891 1.292; C 0.895 1.279 1.463; H 1.849 1.671 1.082; H 1.091 0.708 2.383; H 0.231 2.123 1.700; C -1.208 2.720 -0.926; C -1.556 3.718 -1.837; C -1.251 3.565 -3.192; C -0.598 2.412 -3.630; C -0.252 1.416 -2.712; C -0.552 1.556 -1.351; H -1.454 2.857 0.132; H -2.068 4.620 -1.490; H -1.524 4.347 -3.907; H -0.357 2.287 -4.690; H 0.261 0.515 -3.067", "run_times": ["ωB97X-D3(BJ) relaxations of a neutral species, with its vibrations, and its single points in four functionals and with spin–orbit coupling, and its ions at that structure, its Hartree–Fock orbitals and its dipole in small fields, in PySCF (20 atoms): 1,080 s on 8 vCPUs (AMD EPYC).", "ωB97X-D3(BJ) single points of a neutral and its cation, with the neutral's Hartree–Fock orbitals and G0W0 levels, in PySCF (20 atoms): 186 s on 8 vCPUs (AMD EPYC)."]}